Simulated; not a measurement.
{"formula": "YSc7", "space_group": "Fm-3m", "property": "plasma frequency and Fermi velocity", "method": {"name": "r²SCAN", "program": "The DFT code and BoltzTraP2 26.3.1", "known_error": "In our tests on 28 metals, its plasma frequencies missed the measured ones by 13% in the median and were mostly too high, most of all in the magnets Fe and FeSn, at 1.7 and 2.6 times the measured."}, "notes": ["BoltzTraP2 interpolated the bands from 144 irreducible k-points. The sums over the Fermi surface are at 300 K, without spin–orbit coupling, averaged over magnetic domains. The plasma frequency is Drude's, unscreened. All electrons are taken to have one mean free path λ, which isn't calculated. Correlations that make electrons heavier are left out.", "These are the figures of the magnetic order that is given, and can change much with that order.", "The remaining notes are on the crystal's structure and ground state.", "r²SCAN can give a metal moments that are too large, or that the real one lacks, and can choose the wrong order."], "caution": "The crystal's structure or ground state is in some doubt; see the notes after the results.", "structure": {"cell": {"a": 9.443}, "sites": [["Y", "4a", 0, 0, 0], ["Sc", "4b", 0.5, 0.5, 0.5], ["Sc", "24d", 0, 0.25, 0.25]], "relaxed_in": "r²SCAN", "starting_structure": "a calculated one from the Alexandria database"}, "values": {"plasma_frequency_eV": 1.6, "rms_fermi_velocity_1e5_m_per_s": 1.52, "resistivity_times_mean_free_path_1e-16_ohm_m2": 31.8}, "ground_state": {"method": "r²SCAN", "program": "dft", "energy_above_hull_meV_per_atom": 90, "magnetic_order": "antiferromagnetic"}, "notes_on_the_results": {"notes": ["On their own k-mesh, these sums have 1.12 states per eV and atom at the Fermi level.", "The remaining notes are on the crystal's structure and ground state.", "Another structure of this formula, one from Alexandria in space group Immm, lies 38 meV per atom below the crystal.", "In its magnetic order, a distortion strains the crystal by up to 2.7% and shifts atoms by up to 0.04 Å, which is averaged out in the structure that is given."]}, "run_times": {"this_property": ["r²SCAN single point with band energies, 5 runs (16 atoms, 216 k-points, spin-polarised): from 70 s (bands at 60 k-points) to 3.4 min (bands at 320 k-points) on 16 vCPUs (Intel Xeon), summing to 11 min.", "BoltzTraP2, band interpolation and Boltzmann transport, 3 runs (16 atoms): from 4 s (28 bands, 30 irreducible k-points) to 5 s (30 bands, 144 irreducible k-points) on 4 vCPUs (AMD EPYC), summing to 13 s.", "Together these used 2.9 vCPU-hours."]}}